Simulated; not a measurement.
{"formula": "Na2CePaSe4", "space_group": "P2/m", "property": "magnetic ground state among collinear orders", "method": {"name": "r²SCAN+rVV10", "program": "dft", "known_error": "On compounds of Ce, Yb and the actinides in our tests, it told rightly whether a magnet has a net moment or is an antiferromagnet in 29 of 41, and gave moments to 30 of 43 that have no magnetic order. Its competing phases and elements may have used any of our builds. Put on one zero, their energies agreed within 0.13 meV per atom in nine of ten, but about one magnetic run in fifty ended in another state."}, "notes": ["The moments are spins alone, and a site's is that within a sphere whose radius is about 0.4 of its atom's shortest bond.", "The values with spin–orbit coupling rest on a further run, with no atom moved and the spins started along c. All the others leave it out. A small change in Ce's spin doesn't show that the coupling matters little.", "The polarisation is averaged over about 0.1 eV.", "Few compounds of Pa have been made, so a missing competing phase is likelier than usual.", "r²SCAN leaves the 4f electron of trivalent Ce at the Fermi level, which can make an insulator a metal. A partly filled 4f shell has several states in r²SCAN, and a calculation can end in one that is up to 0.1 eV per atom above the lowest.", "A partly filled 5f shell has several states in r²SCAN, and a calculation can end in one that is up to 0.1 eV per atom above the lowest, with another gap and another ranking of the magnetic orders.", "The moments on protactinium are the spins alone, without the orbital moment, which opposes the spin and is usually as large or larger. The real moments on protactinium, and their order, may be quite different, or they may vanish.", "r²SCAN+rVV10 can give a metal moments that are too large, or that the real one lacks, and can choose the wrong order.", "The moment on Ce is the spin alone, without the orbital moment, which opposes the spin and is usually larger."], "caution": "Some of these results are doubtful; see the notes after them.", "structure": {"cell": {"a": 7.348, "b": 4.205, "c": 7.334, "beta": 109.43}, "sites": [["Na", "1a", 0, 0, 0], ["Na", "1e", 0.5, 0.5, 0], ["Ce", "1f", 0, 0.5, 0.5], ["Pa", "1g", 0.5, 0, 0.5], ["Se", "2m", 0.2545, 0, 0.7429], ["Se", "2n", 0.2587, 0.5, 0.2587]], "relaxed_in": "r²SCAN+rVV10", "starting_structure": "a calculated one from the Alexandria database"}, "values": {"magnetic_order": "ferromagnetic", "kind_of_order_is_decided_in_this_method": false, "net_moment_μB_per_formula_unit": 3.0, "magnetisation_T": 0.16, "site_moments_μB": {"Ce": 1.12, "Pa": 1.36}, "spin_polarisation_at_fermi_level_percent": 95, "with_spin_orbit": {"sizes_of_spin_moments_μB": {"Ce": 1.11, "Pa": 1.24}, "net_spin_moment_μB_per_formula_unit": 2.9}, "without_it_on_the_same_k_points": {"sizes_of_spin_moments_μB": {"Ce": 1.12, "Pa": 1.36}, "net_spin_moment_μB_per_formula_unit": 2.99}, "list_of_orders": [{"order": "parallel spins", "energy_meV_per_magnetic_atom": 0}, {"order": "spins opposed in none of the Pa–Pa pairs at 4.20 Å, half at 7.34 Å and none of the Ce–Pa pairs at 4.23 Å", "energy_meV_per_magnetic_atom": 0.9}, {"order": "spins opposed in none of the Pa–Pa pairs at 4.20 Å, all at 7.34 Å and half of the Ce–Pa pairs at 4.23 Å", "energy_meV_per_magnetic_atom": 12.0}, {"order": "spins opposed in all of the Pa–Pa pairs at 4.20 Å, half at 7.34 Å and half of the Ce–Pa pairs at 4.23 Å", "energy_meV_per_magnetic_atom": 52}]}, "ground_state": {"method": "r²SCAN+rVV10", "program": "dft", "energy_above_hull_meV_per_atom": 31}, "notes_on_the_results": {"notes": ["By their coarse meshes of k-points, the list's energies can be several meV off.", "The magnetic order is undecided, since the lowest states are too close to rank with confidence. One of them has opposed spins and no net moment, and the values are for another.", "This is the lowest state found from 11 collinear starts. The list's distances and energies, per Ce or Pa atom, are from rougher runs with fewer k-points, on the structure relaxed from parallel spins. With the full k-points, and relaxed only where that promised a gain, the best other state lies 0.7 meV per Ce or Pa atom higher. The list leaves out further states, from +13.5 up.", "The minority spin has a gap of 2.62 eV, with the Fermi level within 0.05 eV of its upper edge. r²SCAN puts the filled 5f levels of protactinium too high and the empty ones too low, which can close a gap, and then makes its magnetic order and spin polarisation unreliable.", "Spin–orbit coupling takes the ground state's density of states at the Fermi level from 0.34 to 0.42 per eV per atom. The coupling's change in the states at the Fermi level is only rough, above all near a band's edge, since its tetrahedra aren't corrected for the bands' curvature.", "The search for the ground state has two passes, and its times and messages cover both. That descent is used where it ends clearly lower. The competing phases had no such descent, so a magnetic one may have a lower state too, which would raise the crystal against it. Other runs, those with parallel spins too, may have ended in higher fillings of the orbitals with no warning, so the differences between the magnetic orders can be off either way.", "The filling of the orbitals can lower the symmetry, and so split sites and k-points that would be equivalent. The space group, polarity and names of k-points here are those of the structure with any slight distortion averaged out."]}}